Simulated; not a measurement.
{"formula": "Na3MnCr2S6", "space_group": "C2/m", "property": "magnetic ordering temperature, exchange couplings and magnons", "method": {"name": "r²SCAN fit to collinear orders' energies, with a classical Monte Carlo", "program": "The DFT code and UppASD 6.0.2", "known_error": "On insulators in our tests, it came within a quarter of the measured ordering temperature for 8 of 17, and was mostly too high."}, "notes": ["These values belong to the calculated collinear order, which may well not be the real one, and another order would have others.", "The couplings are from the energies of collinear orders, with the relaxed crystal held. 23 runs were made, in cells of up to 24 atoms. The k-meshes have 48 to 100 points.", "The model leaves out anisotropy, which can hold a collinear order against a small gain.", "The Curie–Weiss temperature is much rougher than an ordering temperature, and can have the wrong sign where couplings compete.", "A coupling's neighbours are the number of such pairs that an atom of its first site has, on average.", "For Cr, Mn, Fe and Ni, r²SCAN's couplings are about 1.2 to 2.2 times too strong (judging by Alaei et al., arXiv:2504.15764). Classical spins order too low, which partly hides that in the temperature.", "The remaining notes are on the crystal's structure and ground state.", "r²SCAN can choose the wrong magnetic order, or give one to a crystal that really has none."], "caution": "Some of these results are doubtful; see the notes after them.", "values": {"curie_temperature_K": null, "mean_field_temperature_K": null, "curie_weiss_temperature_K": 124, "model_keeps_the_order": false, "magnon_bandwidth_meV": null, "mean_spins_with_what_they_induce_μB": {"Mn": 4.0, "Cr": 3.0}, "chief_couplings": [{"pair": "Mn–Cr", "distance_Å": 3.57, "neighbours": 2, "J_meV": -4.4}, {"pair": "Mn–Cr", "distance_Å": 3.6, "neighbours": 4, "J_meV": 9.8}, {"pair": "Mn–Cr", "distance_Å": 7.09, "neighbours": 2, "J_meV": -0.7}, {"pair": "Cr–Cr", "distance_Å": 3.63, "neighbours": 2, "J_meV": 10.9}, {"pair": "Cr–Cr", "distance_Å": 6.79, "neighbours": 2, "J_meV": 0.24}, {"pair": "Cr–Cr", "distance_Å": 7.14, "neighbours": 1, "J_meV": -4.0}, {"pair": "Mn–Mn", "distance_Å": 6.19, "neighbours": 4, "J_meV": 1.3}, {"pair": "Mn–Mn", "distance_Å": 6.83, "neighbours": 2, "J_meV": -0.8}]}, "structure": {"cell": {"a": 6.291, "b": 10.663, "c": 6.827, "beta": 108.58}, "sites": [["Na", "2a", 0, 0, 0], ["Na", "4g", 0, 0.3352, 0], ["Mn", "2d", 0, 0.5, 0.5], ["Cr", "4h", 0, 0.1651, 0.5], ["S", "4i", 0.2215, 0, 0.7127], ["S", "8j", 0.2337, 0.334, 0.6965]], "relaxed_in": "r²SCAN", "starting_structure": "a calculated one from the Alexandria database"}, "ground_state": {"method": "r²SCAN", "program": "dft", "energy_above_hull_meV_per_atom": 18, "magnetic_order": "ferromagnetic", "kind_of_order_is_decided_in_this_method": false}, "notes_on_the_results": {"notes": ["They are fitted to E = −Σ J e·e over pairs of unit vectors, so a positive J favours parallel spins. There are 14 couplings, out to 7.1 Å, which take in those of longer bonds. Of the couplings, 6 are too small to tell from none, and taken as none. The fit misses the energies by 0.18 meV per spin, where those energies span 43 meV per spin.", "All of one atom's couplings add up to: Mn +33.0, Cr +33.0 meV.", "Cooled in UppASD, the model ends in a spiral or canted state, 0.99 meV per spin below this order. That gain is 5.6% of the cooled state's energy. In that state the Cr–Cr pairs at 3.63 Å that are parallel in this order have a mean cosine of +0.78, and the Cr–Cr pairs at 7.14 Å that are parallel in this order have a mean cosine of −0.48.", "In a classical Monte Carlo (UppASD) the cooled state orders at 51 K, against 135 K in mean field. Since that state isn't the collinear order that was calculated, neither of its temperatures is given as a value. In one direction its order has next to no stiffness, since its layers or chains are hardly coupled or since couplings cancel, and a lone layer or chain of such spins never quite orders. So the Monte Carlo's figure is only an estimate: the temperature at which the order spreads across the finite sample that was simulated, or across one of its layers. Whether and where the real crystal orders would depend on its anisotropy and on quantum fluctuations, which are left out.", "With the same couplings, quantum spins that all had one S would have mean-field and Curie–Weiss temperatures (S + 1)/S times as large as these classical ones. But the model's moments differ in size, and if the real spins do too, no such factor holds.", "The remaining notes are on the crystal's structure and ground state.", "The magnetic order is undecided, since the lowest states are too close to rank with confidence.", "The gap depends on the order: in r²SCAN and on the same k-points, another state, with opposed spins and no net moment, has a gap that is 0.23 eV wider.", "Calculated moments can open a gap as narrow as this crystal's in one that is really a metal, as r²SCAN's do in TaSe₂, though a real gap may also be wider."]}, "run_times": {"this_property": ["r²SCAN single point, 3 runs (12 atoms, 100 k-points, spin-polarised): 21 to 31 s each on 4 vCPUs (Intel Xeon), summing to 74 s.", "r²SCAN single point, 20 runs (24 atoms, spin-polarised): from 10 s to 35 s (both of those: 48 k-points) on 16 vCPUs (Intel Xeon), summing to 6.2 min.", "UppASD, classical Heisenberg Monte Carlo temperature scan with the model's ground state (3 spins and 16 couplings per cell, supercells of some thousands of spins): 53 s on 16 vCPUs (AMD EPYC).", "Together these used 2.0 vCPU-hours."]}}